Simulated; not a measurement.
{"fragment": "TaF5", "formula": "TaF5", "face": "Al₃Ta(110)", "about": "Part of a network of reactions for the thermal atomic layer deposition of Al3Ta on itself. The slab was cut from the crystal at rev-vdW-DF2's lattice (a = 3.846, c = 8.550 Å), and is 8.1 Å thick, with its lowest 57% of atoms held and Al outermost. In rev-vdW-DF2 it had the lowest surface energy of 23 endings of 9 low-index faces that aren't polar, each in its smallest cell, at chemical potentials midway between those of the film's equilibria with its two neighbouring solids. In rev-vdW-DF2's tests of this slab with Cl, CO and an adatom, a finer k-mesh than the energies' moved an energy of adsorption by up to 0.01 eV (0.7%), a wider cell (where the site was the same) by 0.01 eV (0.6%), and more held layers by 0.04 eV (2.3%), where the percentages are of those energies' mean size.", "method": "Plane-wave PAW DFT. rev-vdW-DF2 made the structures and vibrations, from starts that learned potentials proposed, and r²SCAN+rVV10, optB88-vdW and RPBE are single points on those structures. optB88-vdW is close kin to rev-vdW-DF2, so their agreement shows little, and RPBE has no dispersion, so it binds large fragments too weakly. A star marks what is adsorbed. Each fragment is alone in its cell on a clean face, where a film that grows is crowded and rough. Energies are electronic, with no zero-point energy unless they say so. The slab is Al66Ta18, with its lowest 48 atoms held, in a cell of 1.40 nm² by 25 Å, with a dipole correction. Its k-mesh is 2×2 shifted for structures and 3×3 for energies, which are extrapolated from a Gaussian smearing of 0.2 eV. Each energy had a search for lower electronic states. rev-vdW-DF2's also tested for a magnet, and the other methods have spin only where it found one. Free molecules and solids were relaxed in rev-vdW-DF2 too, in cells and meshes of their own, and each method has one cutoff for them and the slab. Atoms count as bonded within 1.22 times the sum of their covalent radii plus 0.1 Å, and hollows of different stacking aren't told apart. Wavenumbers are with the slab held still, so by the reduced mass the stretch of a bond to one of its atoms is too low, by up to about half where that atom is much the lighter.", "search": "The learned potential PET-MAD relaxed 112 starts, which were made by bringing the free molecule down onto the face, and as that could put its centre on the slab, 72 more that were docked. It then tried 96 changes to the lowest. Another learned potential relaxed 144 more starts. DFT relaxed 2 of the proposed structures.", "known_errors": ["Against 9 binding energies of H, O and small molecules on Ru, Rh and Ir, derived from measurements, the mean absolute error was 0.33 eV (29% of the mean size) in rev-vdW-DF2, 0.49 (43%) in r²SCAN+rVV10, 0.33 (29%) in optB88-vdW and 0.29 (25%) in RPBE. In rev-vdW-DF2, all of them were too strong. RPBE's error is mostly that of NH₃ and two alkanes, which it binds too weakly or not at all. In rev-vdW-DF2, 7 differences between them of over 0.2 eV (0.61 on average) were 25% off, and 100% had the right sign. So rev-vdW-DF2 missed our pass mark (0.2 eV and 25%, with differences under 50% off and 85% right in sign). Trends between faces are barely tested. No measured case had a halogen, a precursor or a large ligand, or was on Mo or a compound.", "In all 26 whole reactions that were checked against tabulated enthalpies (of metal halides, carbonyls and RuO₄), all four methods put the way from the gaseous precursor to the film too far uphill, by a mean 1.6 to 1.9 eV a molecule (47% to 57% of the mean size). Their spread doesn't show this error, and how it's shared among the steps is unknown.", "A random 75 early fragments were searched again, about three times as hard and from another seed. In rev-vdW-DF2 that found a state over 0.1 eV lower (3% of a mean formation energy) in 6 of them, by at most 0.8 eV. The larger ones among them had had about 50 to 65 starts on PET-MAD, where later ones have 112."], "adsorption_energy_eV": {"reaction": "TaF5(g) → TaF5*", "rev-vdW-DF2": -2.21, "r²SCAN+rVV10": -2.57, "optB88-vdW": -2.34, "RPBE": -0.88, "range": "1.69 eV, 85% of their mean size (0.36 eV without RPBE)", "signs": "agree"}, "formation_energy_eV": {"reaction": "Ta(solid) + 5 HF(g) → TaF5* + 2.5 H2(g)", "rev-vdW-DF2": -7.53, "r²SCAN+rVV10": -8.19, "optB88-vdW": -8.07, "RPBE": -6.14, "range": "2.05 eV, 27% of their mean size (0.66 eV without RPBE)", "signs": "agree"}, "desorption": {"about": "Whole, by detailed balance with an ideal gas, assuming that every collision sticks with no barrier, on 15 sites a nm². It may react sooner. The adsorbate's atoms vibrate harmonically on a rigid slab, with imaginary modes and those under 50 cm⁻¹ raised to that, which understates the entropy of what is loosely bound.", "°C": [200, 300, 400], "rev-vdW-DF2_zero_point_change_on_adsorbing_eV": 0.02, "free_energy_of_adsorption_at_10_Pa_eV": {"rev-vdW-DF2": [-0.78, -0.5, -0.21], "r²SCAN+rVV10": [-1.14, -0.86, -0.57], "optB88-vdW": [-0.92, -0.63, -0.35], "RPBE": [0.55, 0.83, 1.12]}, "log10_rate_constant_per_s": {"rev-vdW-DF2": [-4.7, -0.7, 2.0], "r²SCAN+rVV10": [-8.5, -3.9, -0.7], "optB88-vdW": [-6.1, -1.9, 1.0], "RPBE": [9.5, 11.0, 12.0], "range": [18.0, 14.9, 12.7], "range_without_RPBE": [3.8, 3.2, 2.7]}}, "in_rev-vdW-DF2": {"bonded": "Ta to 4 Al and 1 Ta; F to 1 Al (×4)", "bonds_to_the_slab_Å": {"Ta1–Ta(s)": [2.71], "Ta1–Al(s)": [2.96, 2.96, 3.04, 3.05], "F3–Al(s)": [1.93], "F4–Al(s)": [1.94], "F5–Al(s)": [1.81], "F6–Al(s)": [1.81]}, "own_bonds_Å": {"Ta1–F2": 1.91, "Ta1–F3": 2.07, "Ta1–F4": 2.07, "Ta1–F5": 2.19, "Ta1–F6": 2.19}, "bader_charge_e": -2.31, "bader_charges_e": {"Ta1": 1.71, "F2": -0.67, "F3": -0.82, "F4": -0.82, "F5": -0.85, "F6": -0.85}, "work_function_eV": {"clean": 4.01, "with_it": 4.31}, "d_band_centre_of_the_bonded_atoms_when_clean_eV": 0.47, "largest_move_of_a_slab_atom_Å": 0.15, "wavenumbers_cm-1": "64 78 100 103 168 203 210 220 276 298 312 335 384 415 427 427 440 581", "poses_and_their_eV_above_it_on_the_structures_mesh": [["Ta to 4 Al and 1 Ta; F to 1 Al (×4)", 0.0], ["Ta to 4 Al and 1 Ta; F to 1 Al (×4)", 0.14]], "structure_Å": "Ta1 0.00 0.00 1.53; F2 1.78 0.00 2.22; F3 -1.58 1.30 1.85; F4 -1.58 -1.30 1.85; F5 0.70 -2.07 1.76; F6 0.70 2.07 1.76; Ta(s) -0.16 0.00 -1.18; Al(s) -1.67 2.10 0.09; Al(s) 1.23 -2.25 0.05; Al(s) 1.23 2.26 0.05; Al(s) -1.67 -2.10 0.09"}, "run_times": ["a search for a fragment's poses with the learned potential PET-MAD (90 atoms): 678 s on 16 vCPUs (AMD EPYC).", "relaxations with a learned potential, and not DFT (90 atoms): 45 s on one shared H100.", "rev-vdW-DF2 relaxation of a slab, 3 runs (84 to 90 atoms): 35 to 190 s each on 16 vCPUs (AMD EPYC, Intel Xeon).", "rev-vdW-DF2 single point on a slab, with a search for lower electronic states, 3 runs (84 to 90 atoms): 18 to 457 s each on 16 vCPUs (AMD EPYC, Intel Xeon).", "r²SCAN+rVV10 single point on a slab, with a search for lower electronic states, 2 runs (84 to 90 atoms): 126 to 185 s each on 16 vCPUs (AMD EPYC).", "optB88-vdW single point on a slab, with a search for lower electronic states, 2 runs (84 to 90 atoms): 29 to 39 s each on 16 vCPUs (AMD EPYC).", "RPBE single point on a slab, with a search for lower electronic states, 2 runs (84 to 90 atoms): 28 to 34 s each on 16 vCPUs (AMD EPYC).", "rev-vdW-DF2 force constants of an adsorbate by finite differences in the DFT code (90 atoms): 468 s on 16 vCPUs (AMD EPYC)."]}